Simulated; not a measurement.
{"formula": "Ca4GeN4", "space_group": "P2_1/c", "property": "point defect", "of": {"defect": "Sb on Ge's site"}, "method": {"name": "HSE06 supercell at one k-point, with the atoms held where r²SCAN left them after a search in PBEsol, and corrected for its size", "program": "VASP 6.6.1, with our DFT code for the band gap and the permittivities, and pydefect 0.10.1 for the correction"}, "notes": ["Charges from +1 to −1 were calculated, in a supercell of 72 atoms whose images lie 11.0 Å apart. There, at one mean-value k-point, away from Γ, VASP relaxed eleven defect structures with PBEsol, and then, with r²SCAN, the best at each charge that the defect held. A relaxation stops, often at its first step in the second functional, once it is predicted to gain under 4 meV more in the first or 8 meV in the second, and that gain is counted. One that runs out of steps may have up to 50 meV left. The size correction (after Kumagai and Oba) uses a static permittivity of 13.9 to 17.0 by axis.", "Only the nearest neighbours are listed, so longer bonds may be left out.", "The remaining notes are on the crystal's structure and ground state.", "The gap in r²SCAN is typically 20 to 30% too narrow, by our tests."], "caution": "Some of these results are doubtful; see the notes after them.", "values": {"host_band_gap_eV": 2.46, "stable_charges": [1, 0], "further_charges_may_be_stable": true, "transition_levels": [{"charges": "+1/0", "above_valence_band_eV": null, "below_conduction_band_eV": null}]}, "structure": {"cell": {"a": 9.232, "b": 6.027, "c": 11.107, "beta": 116.35}, "sites": [["Ca", "4e", 0.0476, 0.0766, 0.3793], ["Ca", "4e", 0.155, 0.0837, 0.1547], ["Ca", "4e", 0.3533, 0.656, 0.2303], ["Ca", "4e", 0.4222, 0.2443, 0.4557], ["Ge", "4e", 0.2304, 0.6405, 0.4473], ["N", "4e", 0.0884, 0.7466, 0.5144], ["N", "4e", 0.1643, 0.0846, 0.8135], ["N", "4e", 0.3024, 0.612, 0.8839], ["N", "4e", 0.4036, 0.5188, 0.6096]], "relaxed_in": "r²SCAN", "starting_structure": "a measured one from the Crystallography Open Database"}, "ground_state": {"method": "r²SCAN", "program": "our DFT code", "energy_above_hull_meV_per_atom": 0, "magnetic_order": "none"}, "notes_on_the_results": {"notes": ["VASP then ran HSE06 on three of the defect's structures and on the perfect cell, with the atoms held. Those are the states that were stable in r²SCAN or might become so, and the hybrid hasn't tested any other charge. The valence-band top is the perfect cell's highest level, moved by r²SCAN's step from its k-point to the true top, and the gap of 2.5 eV is HSE06's by our DFT code.", "As the Fermi level rises through the gap, the defect's charge goes from +1 to 0. (+1/0) isn't settled: at a charge of 0, the search for a trapped electron found only one that has at most a quarter of its orbital on any one atom, and whose depth this method can't give. It isn't known whether the defect can turn negative.", "Counting from the valence-band top, the study from r²SCAN's energies, in the same gap, has (+1/0) not settled.", "At a charge of +1, it has 4 N at 1.99 to 2.03 Å, where Ge had 4 N at 1.88 to 1.95 Å.", "In HSE06 some of the charge is in a band at a charge of 0, so that state is left out.", "These further numbers aren't settled. A state at a charge of 0 isn't counted, since some of the charge is in a band. If it is counted, then by HSE06's own states, at +1, 0 and −1, (+1/0) lies 0.07 eV inside the conduction band. The energy of an electron in a wide orbital depends on the cell. At its one k-point, the perfect crystal's lowest empty level lies 0.45 eV above the conduction-band bottom, and the electron gains up to 0.12 eV by exchange with itself.", "HSE06 often makes so wide a gap too narrow, by a few tenths of an eV or, in the widest, by over 2 eV, so levels may lie further from one edge or both than is given, and one just inside the true gap may be missed."], "on_the_method": {"known_error": "Twenty donors' levels were 0.13 eV from measured ones on average, but the eight deeper than 0.1 eV were 0.3 off and the worst 1.2."}}, "run_times": {"this_property": ["Our DFT code, r²SCAN single point (36 atoms, 16 k-points): 25 s on 4 vCPUs (Intel Xeon 6975P-C).", "Our DFT code, HSE06 single point (36 atoms, 16 k-points): 2.5 min on 32 vCPUs (Intel Xeon).", "Our DFT code, r²SCAN single point with band energies (36 atoms, 50 k-points, bands at 4 k-points): 47 s on 4 vCPUs (Intel Xeon 6975P-C).", "Our DFT code, r²SCAN DFPT Γ-point phonons, permittivity and Born charges with their ground state (36 atoms, 36 k-points, further k-points of its own for the field's response): 10 s on one H100 GPU.", "pydefect, finite-size charge corrections, 15 runs: 2 to 3 s each on 4 vCPUs (AMD EPYC), summing to 39 s.", "Its runs, timed or not, include those on the perfect crystal, and the semilocal search for the defect's structures."]}}